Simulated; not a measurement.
{"formula": "HfNiSi", "space_group": "F-43m", "property": "elastic stiffness", "method": {"name": "r²SCAN, from the stresses under strains of about 1% with the atoms relaxed, at 0 K", "program": "dft", "known_error": "In our tests of r²SCAN on semiconductors and insulators without moments, the bulk modulus was typically 6% from the measured one (167 crystals), and the shear modulus 4%, mostly too high (57)."}, "notes": ["The constants are the independent ones, in Voigt's notation.", "The first three moduli are a polycrystal's, as Hill's means of Reuss's and Voigt's bounds, and they give the sound speeds and the Debye temperature. The hydrostatic bulk modulus is a single crystal's, in the limit of zero pressure. The minimum conductivity is Cahill's estimate of what vibrations alone would carry in the same solid fully disordered, at high temperature, and isn't the crystal's.", "An elastically stable crystal can still have unstable vibrations.", "The values leave out spin–orbit coupling.", "The remaining notes are on the crystal's structure and ground state.", "In an intermetallic compound, boride, carbide or silicide of a transition metal, the gap in r²SCAN can be too wide as well as too narrow."], "caution": "The crystal's structure or ground state is in some doubt; see the notes after the results.", "values": {"bulk_modulus_GPa": 166, "shear_modulus_GPa": 97.4, "young_modulus_GPa": 244, "poisson_ratio": 0.25, "elastically_stable": true, "elastic_constants_GPa": {"C11": 296, "C12": 101, "C44": 97.4}, "density_g_per_cm3": 9.26, "hydrostatic_bulk_modulus_GPa": 166, "bulk_modulus_bounds_GPa": [166, 166], "shear_modulus_bounds_GPa": [97.4, 97.4], "universal_anisotropy_index": 0.0, "bulk_over_shear_modulus": 1.7, "young_moduli_along_x_y_z_GPa": [245, 245, 245], "linear_compressibilities_along_x_y_z_per_TPa": [2.01, 2.01, 2.01], "longitudinal_sound_speed_km_per_s": 5.65, "transverse_sound_speed_km_per_s": 3.24, "mean_sound_speed_km_per_s": 3.6, "debye_temperature_K": 427, "minimum_lattice_thermal_conductivity_W_per_m_K": 1.1}, "structure": {"cell": {"a": 5.753}, "sites": [["Hf", "4a", 0, 0, 0], ["Ni", "4c", 0.25, 0.25, 0.25], ["Si", "4b", 0.5, 0.5, 0.5]], "relaxed_in": "r²SCAN", "starting_structure": "a guess, made by putting other elements into another crystal's structure, and relaxing or resizing it with learned potentials"}, "ground_state": {"method": "r²SCAN", "program": "dft", "energy_above_hull_meV_per_atom": 64, "magnetic_order": "none"}, "notes_on_the_results": {"notes": ["The remaining notes are on the crystal's structure and ground state.", "The crystal lies 64 meV per atom above another structure of this formula, one from the Materials Project in space group Pnma."]}, "run_times": {"this_property": ["r²SCAN relaxation in a fixed cell for the elastic constants, 2 runs (3 atoms, 10×10×10 k-mesh, 4 steps): 27 to 29 s each on 4 vCPUs (Intel Xeon)."]}}